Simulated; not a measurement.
{"formula": "K3Sm(PO4)2", "space_group": "P2_1/m", "property": "relaxed structure and formation energy", "method": {"name": "r²SCAN", "program": "our DFT code", "known_error": "On compounds of trivalent lanthanides with 4f in the core in our tests, it missed measured volumes by 1.5% and five formation enthalpies by 0.1 eV per atom on average. Its competing phases and elements may have used any of our builds. Put on one zero, their energies agreed within 0.13 meV per atom in nine of ten, but about one magnetic run in fifty ended in another state."}, "notes": ["The hull is built from a list of measured and predicted phases of these elements, in the same method. Most of those were relaxed by a learned potential and then loosely by DFT, which in a few left the potential's cell as it was.", "A label such as K1 counts that element's sites, in the structure's order.", "The formation energy is relative to bcc K, rhombohedral Sm, black P (measured enthalpies usually start from red P or else from white P, which lies higher) and O₂ molecules.", "Our list of phases has no other structure of this formula, so none was compared.", "Sm is calculated as trivalent, with its 4f electrons held in the core, so their moment and levels are left out. Its PAW file is pslibrary's, regenerated with an added f projector that was set by agreement with VASP.", "Holding 4f in the core leaves false steps in formation energy from one lanthanide to the next. In our tests against measurement, and relative to La₂O₃, the sesquioxides in plain r²SCAN are bound too weakly by 0.4 eV for each Pr, 0.25 for Nd and 0.1 for Sm, and too strongly by up to 0.1 for Tb to Er and 0.2 for Tm. Gd's and Lu's, with 4f in the valence, are 0.15 and 0.2 too weak on that scale. The steps are smaller in alloys. The energy above the hull mostly cancels these steps. A frozen 4f shell overstates the lanthanides' contraction. In our r²SCAN tests against measured cells, insulators' volumes were typically 2% too large with Pr or Nd and 1 to 2% too small with Dy to Tm, against 0.5% too large with Y, La or Lu. Sm's empty 4f level may really lie below the conduction band, and narrow the gap.", "The gap in r²SCAN is usually too narrow, unless a real 4f level lies inside it."], "caution": "Some of these results are doubtful; see the notes after them.", "structure": {"cell": {"a": 7.409, "b": 5.638, "c": 9.476, "beta": 90.78}, "sites": [["K", "2e", 0.0069, 0.25, 0.1901], ["K", "2e", 0.2993, 0.25, 0.9176], ["K", "2e", 0.8639, 0.25, 0.5923], ["Sm", "2e", 0.5065, 0.25, 0.2914], ["P", "2e", 0.308, 0.25, 0.5738], ["P", "2e", 0.7333, 0.25, 0.9128], ["O", "2e", 0.2175, 0.25, 0.4254], ["O", "2e", 0.5132, 0.25, 0.5496], ["O", "2e", 0.6762, 0.25, 0.0692], ["O", "2e", 0.9381, 0.25, 0.8991], ["O", "4f", 0.2524, 0.0264, 0.6568], ["O", "4f", 0.3461, 0.5269, 0.1611]], "relaxed_in": "r²SCAN", "before_relaxation": {"source": "a calculated one from the Materials Project", "space_group": "P2_1/m", "cell": {"a": 7.399, "b": 5.631, "c": 9.468, "beta": 90.75}, "sites": [["K", "2e", 0.0073, 0.25, 0.1908], ["K", "2e", 0.2982, 0.25, 0.9175], ["K", "2e", 0.8642, 0.25, 0.5919], ["Sm", "2e", 0.5067, 0.25, 0.2912], ["P", "2e", 0.3075, 0.25, 0.5738], ["P", "2e", 0.7331, 0.25, 0.9127], ["O", "2e", 0.2171, 0.25, 0.4257], ["O", "2e", 0.5127, 0.25, 0.5499], ["O", "2e", 0.6766, 0.25, 0.0691], ["O", "2e", 0.9378, 0.25, 0.8985], ["O", "4f", 0.2517, 0.0265, 0.6566], ["O", "4f", 0.3463, 0.5271, 0.1608]]}}, "values": {"formation_energy_eV_per_atom": -2.82, "energy_above_hull_meV_per_atom": 0, "band_gap_eV": 5.75, "gap_is_direct": false, "least_direct_gap_eV": 5.81, "density_g_per_cm3": 3.84, "volume_Å3_per_atom": 14.13, "magnetic_order_without_4f_moments": "none", "dimensions_of_bonding": 3, "is_polar": false, "nearest_neighbours_Å": {"P–O": 1.53, "Sm–O": 2.31, "K–O": 2.62}, "neighbours": {"K1": "9 O at 2.69 to 2.97 Å", "K2": "10 O at 2.68 to 3.12 Å", "K3": "11 O at 2.62 to 3.19 Å", "Sm": "7 O at 2.31 to 2.50 Å [2 more O at 3.20 Å]", "P1 and P2": "4 O at 1.53 to 1.55 Å", "O1, O3, O5 and O6": "1 P at 1.54 to 1.55 Å, 1 Sm at 2.31 to 2.50 Å and 4 K at 2.69 to 3.19 Å", "O2": "1 P at 1.54 Å, 1 Sm at 2.45 Å and 1 K at 2.62 Å", "O4": "1 P at 1.53 Å and 5 K at 2.68 to 2.97 Å"}, "shortest_distances_of_other_pairs_Å": {"K–P": 3.2, "K–K": 3.39, "K–Sm": 3.74}, "lowest_mixture_of_other_formulas": [{"formula": "K3PO4", "space_group": "Pnma", "share_of_atoms": 0.571, "formation_energy_eV_per_atom": -2.393, "structure_is_from": "the Materials Project"}, {"formula": "SmPO4", "space_group": "P2_1/c", "share_of_atoms": 0.429, "formation_energy_eV_per_atom": -3.272, "structure_is_from": "the Materials Project"}], "energy_above_that_mixture_meV_per_atom": -50}, "notes_on_the_results": {"notes": ["A learned potential took the relaxation's first steps, and DFT finished it. Its relaxation looked for no distortion of lower symmetry, except any that an order of spins or orbitals brings. A separate calculation of its harmonic phonons, in the same method, gave an imaginary mode. That may mean that the crystal would distort at 0 K. These values are for the structure as given.", "Through its 7 O, Sm shares an edge with 1 P, and corners with 5 P. Through its 4 O, P1 shares an edge with 1 Sm, and corners with 2 Sm. Through its 4 O, P2 shares corners with 3 Sm. That count leaves out K.", "The relaxed crystal is itself among the listed phases, one from the Materials Project, and the Materials Project or the COD lists a sample in its space group.", "No moments survive from a start with parallel spins.", "The band gap is indirect, from a point near k = (0, 0.43, 0.5) to Γ. The least direct gap lies at Γ. Here k is in the reciprocal axes of the conventional cell."]}, "run_times": {"relaxation_and_ground_state": ["The learned potential PET-OMat, first guess at the structure, which DFT may not use (28 atoms): 10 s on 4 vCPUs (AMD EPYC).", "Our DFT code, r²SCAN single point, 2 runs (28 atoms): 12 s (24 k-points, spin-polarised) and 13 s (96 k-points) on 16 vCPUs (AMD EPYC).", "Our DFT code, r²SCAN relaxation (28 atoms, 24 k-points, 6 steps): 12 s on 16 vCPUs (AMD EPYC).", "Our DFT code, r²SCAN single point with band energies, 2 runs (28 atoms, 24 k-points): 11 s (bands at 31 k-points) and 14 s (bands at 73 k-points) on 16 vCPUs (AMD EPYC).", "Our DFT code, r²SCAN single point with band energies (28 atoms, 24 k-points, bands at 9 k-points): 21 s on 4 vCPUs (AMD EPYC).", "Together these used 19 vCPU-minutes."]}}